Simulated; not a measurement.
{"formula": "Ti3O5(SeO3)", "space_group": "P1", "property": "band gap under pressure", "method": {"name": "r²SCAN, from cells of slightly less and more volume with the shape and atoms relaxed, at 0 K", "program": "dft", "known_error": "In our tests of r²SCAN on nine mostly stiff crystals without moments, the gap's dE/d ln V was on average 1.0 eV from the measured one and its dE/dP 7 meV per GPa, though a soft crystal's error per GPa can be many times that."}, "notes": ["The remaining notes are on the crystal's structure and ground state.", "The gap in r²SCAN is typically 20 to 30% too narrow, by our tests."], "values": {"gap_slope_with_pressure_meV_per_GPa": -17.9, "gap_slope_with_log_volume_eV": 1.36, "least_direct_gap_slope_with_log_volume_eV": 1.42, "hydrostatic_bulk_modulus_GPa": 75.7}, "structure": {"cell": {"a": 5.055, "b": 5.346, "c": 6.257, "alpha": 87.01, "beta": 80.25, "gamma": 69.23}, "sites": [["Ti", "1a", 0, 0, 0], ["Ti", "1a", 0.2084, 0.9429, 0.5255], ["Ti", "1a", 0.452, 0.3411, 0.7239], ["Se", "1a", 0.8209, 0.532, 0.2254], ["O", "1a", 0.0969, 0.9115, 0.2733], ["O", "1a", 0.2359, 0.7142, 0.7924], ["O", "1a", 0.2536, 0.195, 0.9214], ["O", "1a", 0.3489, 0.2095, 0.4984], ["O", "1a", 0.5695, 0.6207, 0.4602], ["O", "1a", 0.687, 0.3396, 0.0953], ["O", "1a", 0.7236, 0.8082, 0.0728], ["O", "1a", 0.8413, 0.1276, 0.7046]], "relaxed_in": "r²SCAN", "starting_structure": "a calculated one from the Alexandria database"}, "ground_state": {"method": "r²SCAN", "program": "dft", "energy_above_hull_meV_per_atom": 102, "band_gap_eV": 2.86, "magnetic_order": "none"}, "notes_on_the_results": {"notes": ["With 2% less and more volume (steps of 0.02 in ln V), and the shape and atoms relaxed, the pressure changes by +1.56 and −1.47 GPa, which is a bulk modulus of 75.7 GPa. Each 1% of volume changes a by 0.56%, b by 0.15% and c by 0.48%, and the angles too.", "The r²SCAN gap changes by −28 meV when squeezed and by +26 meV when stretched, so dE/d ln V is 1.36 eV and dE/dP is −17.9 meV per GPa.", "The least direct gap changes by −27 meV when squeezed and by +30 meV when stretched, so its dE/d ln V is 1.42 eV and its dE/dP is −18.7 meV per GPa."]}, "run_times": {"this_property": ["r²SCAN relaxation in a fixed cell, 11 runs (12 atoms, 252 k-points): from 19 s (2 steps) to 48 s (7 steps) on 16 vCPUs (AMD EPYC), summing to 6.9 min.", "r²SCAN single point with band energies, 3 runs (12 atoms, bands at 95 k-points): from 7 s to 8 s (both of those: 60 k-points) on 16 vCPUs (AMD EPYC), summing to 23 s.", "Together these used 1.9 vCPU-hours."]}}